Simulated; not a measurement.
{"formula": "SeF4", "space_group": "P2_12_12_1", "property": "orbital make-up of the electronic states", "method": {"name": "r²SCAN+rVV10, with Löwdin's projections of the states", "program": "our DFT code", "known_error": "In our tests on 61 crystals, our DFT code and VASP agreed within 0.05 eV on a centre and 1 point on a share nine times in ten, but another choice of orbitals often changes a share by 10 to 60% of itself, and typically moves a centre by 0.1 eV, or by 0.3 for an early metal's d and 0.7 for a metal's p."}, "notes": ["Our DFT code projects the states on free atoms' orbitals, made orthogonal by Löwdin's method, and our own script averages over energy, so counts and shares are approximate.", "A shell's centre is the mean energy of the middle 80% of its filled states, over all its element's atoms, and its marks are the means around their 10% and 90% points. Its count includes its share of the bonds, so a formally empty shell has one too.", "What a shell has below the lowest energy that is counted, as in the 2s bands of N, O and F, is left out, so its count can be short.", "Energies are from the valence-band top, and states are counted down to −12 eV. A shell may have gaps between its marks, so its centre is a mean and needn't be a level. Weight in a distant band can pull a mark far out, and the centre too.", "The shares of the highest filled and the lowest empty state are means over any states that are degenerate with them. Those within 0.3 eV can differ, since a flatter band nearby can outweigh that state.", "The rest of the states lies in shells that aren't named, such as most elements' outer s, or in no orbital, as between the atoms.", "These states are calculated without spin–orbit coupling, which would split Se 4p.", "The remaining notes are on the crystal's structure and ground state.", "In a crystal of molecules, the gap in r²SCAN+rVV10 was typically 35 to 45% narrower than by G₀W₀ in our tests."], "structure": {"cell": {"a": 4.683, "b": 5.396, "c": 11.505}, "sites": [["Se", "4a", 0.1628, 0.0894, 0.125], ["F", "4a", 0.0266, 0.801, 0.1902], ["F", "4a", 0.0601, 0.9328, 0.72], ["F", "4a", 0.1417, 0.6502, 0.5603], ["F", "4a", 0.1822, 0.0932, 0.5225]], "relaxed_in": "r²SCAN+rVV10", "starting_structure": "a calculated one from the Materials Project"}, "values": {"filled_shells": {"Se 4p": {"electrons_per_atom": 1.7, "centre_eV": -5.47, "lower_mark_eV": -6.6, "upper_mark_eV": -1.4}, "F 2p": {"electrons_per_atom": 5.4, "centre_eV": -3.13, "lower_mark_eV": -6.1, "upper_mark_eV": -1.4}}, "shares_within_0.3_eV_of_the_valence_band_top_percent": {"F 2p": 69, "Se 4p": 11, "the rest": 19}, "shares_within_0.3_eV_of_the_conduction_band_bottom_percent": {"Se 4p": 67, "F 2p": 23, "the rest": 10}, "shares_of_the_highest_filled_state_percent": {"F 2p": 69, "Se 4p": 12, "the rest": 20}, "shares_of_the_lowest_empty_state_percent": {"Se 4p": 68, "F 2p": 22, "the rest": 10}}, "ground_state": {"method": "r²SCAN+rVV10", "program": "our DFT code", "energy_above_hull_meV_per_atom": 0, "magnetic_order": "none"}, "run_times": {"this_property": ["Our DFT code, r²SCAN+rVV10 single point with density of states (20 atoms, 90 k-points, 660-point k-mesh for the density of states): 50 s on 16 vCPUs (AMD EPYC)."]}}